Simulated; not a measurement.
{"formula": "Li3MnPdO6", "space_group": "C2", "property": "magnetic ground state among collinear orders", "method": {"name": "r²SCAN", "program": "dft", "known_error": "On oxides and halides that come out as metals without a U in our tests, it told rightly whether a magnet has a net moment or is an antiferromagnet in 25 of 44, and gave moments to 32 of 38 that have no magnetic order. Its competing phases and elements may have used any of our builds. Put on one zero, their energies agreed within 0.13 meV per atom in nine of ten, but about one magnetic run in fifty ended in another state."}, "notes": ["The moments are spins alone, and a site's is that within a sphere whose radius is about 0.4 of its atom's shortest bond.", "A label such as O1 counts that element's sites, in the structure's order.", "The polarisation is averaged over about 0.1 eV.", "Without a U, r²SCAN can turn an insulating oxide or halide with moments into a metal.", "r²SCAN can give a metal moments that are too large, or that the real one lacks, and can choose the wrong order."], "caution": "Some of these results are doubtful; see the notes after them.", "values": {"magnetic_order": "ferromagnetic", "kind_of_order_is_decided_in_this_method": true, "net_moment_μB_per_formula_unit": 2.0, "magnetisation_T": 0.22, "site_moments_μB": {"Mn": 2.36, "Pd": -0.17, "O1": -0.11, "O2": -0.08, "O3": -0.04}, "spin_polarisation_at_fermi_level_percent": 99, "whole_band_gap_of_the_insulating_spin_eV": 2.32, "list_of_orders": [{"order": "parallel spins", "energy_meV_per_magnetic_atom": 0}, {"order": "spins opposed in none of the Mn–Mn pairs at 4.92 Å, none at 5.02 Å and all at 5.05 Å", "energy_meV_per_magnetic_atom": 11.6}, {"order": "spins opposed in none of the Mn–Mn pairs at 4.92 Å, all at 5.02 Å and none at 5.05 Å", "energy_meV_per_magnetic_atom": 16.6}, {"order": "spins opposed in none of the Mn–Mn pairs at 4.92 Å, all at 5.02 Å and all at 5.05 Å", "energy_meV_per_magnetic_atom": 25}, {"order": "spins opposed in all of the Mn–Mn pairs at 4.92 Å, none at 5.02 Å and half at 5.05 Å", "energy_meV_per_magnetic_atom": 48}]}, "structure": {"cell": {"a": 4.924, "b": 8.829, "c": 5.021, "beta": 107.67}, "sites": [["Li", "2a", 0, 0, 0], ["Li", "2a", 0, 0.3224, 0], ["Li", "2b", 0, 0.1598, 0.5], ["Mn", "2b", 0, 0.4983, 0.5], ["Pd", "2b", 0, 0.8221, 0.5], ["O", "4c", 0.2232, 0.6524, 0.7201], ["O", "4c", 0.233, 0.348, 0.7221], ["O", "4c", 0.2474, 0.4799, 0.2788]], "relaxed_in": "r²SCAN", "starting_structure": "a calculated one from the Open Quantum Materials Database"}, "ground_state": {"method": "r²SCAN", "program": "dft", "energy_above_hull_meV_per_atom": 113}, "notes_on_the_results": {"notes": ["By their coarse meshes of k-points, the list's energies can be several meV off.", "This is the lowest state found from 19 collinear starts. The list's distances and energies, per Mn, are from rougher runs with fewer k-points, on the structure relaxed from parallel spins. With the two compared states relaxed and with the full k-points, the best other state lies 9.3 meV per Mn higher. The list leaves out further states, from +46 up.", "The ground state's Fermi level lies about 0.5 eV below a gap of about 1.7 eV, with 1 hole between them for every 11 atoms. It is a half-metal, with its gap in the minority spin."]}}